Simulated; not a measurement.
{"formula": "Li4P4O8N4H4·4H2O", "space_group": "P-1", "property": "infrared spectrum", "method": {"name": "r²SCAN, from the harmonic vibrations at Γ and the Born charges", "program": "dft", "known_error": "In our tests of r²SCAN on 200 measured infrared and Raman lines of 41 crystals, half of the frequencies were within 1.6% and nine in ten within 7%, soft ones worst, but no intensity was compared with a measurement."}, "notes": ["By symmetry, the optical modes are 54Ag, seen in Raman spectra alone; and 51Au, seen in infrared spectra alone.", "Only a few kinds of bond are examined in naming a mode's motion, so it may also stretch others.", "The lines are at their harmonic, transverse frequencies. Stability away from Γ wasn't calculated. Intensities are areas, averaged over directions and for a mole of the formula as it's written. A relative one has the largest as 100, and is null where symmetry forbids the line. Only the main shares of the kinetic energy are given.", "Harmonic stretches of bonds to H lie several per cent above the real ones.", "The remaining notes are on the crystal's structure and ground state.", "The gap in r²SCAN is typically 20 to 30% too narrow, by our tests."], "caution": "Some of these results are doubtful; see the notes after them.", "values": {"infrared_active_lines": 51, "strongest_line_cm-1": 3428, "its_intensity_km_per_mol": 2800, "total_intensity_km_per_mol": 26708, "highest_polar_longitudinal_frequency_cm-1": 3560, "lines": [{"frequency_cm-1": 79, "symmetry": "Ag", "relative_intensity": null, "raman_active": true, "kinetic_energy": "O 82%", "motion": "shifts H₂O groups"}, {"frequency_cm-1": 90, "symmetry": "Ag", "relative_intensity": null, "raman_active": true, "kinetic_energy": "O 50%, N 25%, P 20%"}, {"frequency_cm-1": 92, "symmetry": "Au", "relative_intensity": 0, "raman_active": false, "kinetic_energy": "O 80%", "motion": "shifts H₂O groups"}, {"frequency_cm-1": 108, "symmetry": "Au", "relative_intensity": 0, "raman_active": false, "kinetic_energy": "O 73%", "motion": "bends P₄O₈N₄H₄ groups"}, {"frequency_cm-1": 115, "symmetry": "Ag", "relative_intensity": null, "raman_active": true, "kinetic_energy": "O 48%, N 24%, P 22%", "motion": "turns P₄O₈N₄H₄ groups"}, {"frequency_cm-1": 121, "symmetry": "Ag", "relative_intensity": null, "raman_active": true, "kinetic_energy": "O 60%, N 27%"}, {"frequency_cm-1": 135, "symmetry": "Ag", "relative_intensity": null, "raman_active": true, "kinetic_energy": "O 62%"}, {"frequency_cm-1": 140, "symmetry": "Ag", "relative_intensity": null, "raman_active": true, "kinetic_energy": "O 54%, P 28%", "motion": "turns P₄O₈N₄H₄ groups"}, {"frequency_cm-1": 143, "symmetry": "Au", "relative_intensity": 0, "raman_active": false, "kinetic_energy": "O 62%, N 16%"}, {"frequency_cm-1": 150, "symmetry": "Ag", "relative_intensity": null, "raman_active": true, "kinetic_energy": "O 76%", "motion": "shifts H₂O groups"}, {"frequency_cm-1": 163, "symmetry": "Au", "relative_intensity": 1, "raman_active": false, "kinetic_energy": "O 68%", "motion": "shifts H₂O groups"}, {"frequency_cm-1": 172, "symmetry": "Au", "relative_intensity": 1, "raman_active": false, "kinetic_energy": "O 77%"}, {"frequency_cm-1": 176, "symmetry": "Ag", "relative_intensity": null, "raman_active": true, "kinetic_energy": "O 72%"}, {"frequency_cm-1": 195, "symmetry": "Ag", "relative_intensity": null, "raman_active": true, "kinetic_energy": "O 75%", "motion": "bends P₄O₈N₄H₄ groups"}, {"frequency_cm-1": 196, "symmetry": "Au", "relative_intensity": 2, "raman_active": false, "kinetic_energy": "O 71%"}, {"frequency_cm-1": 215, "symmetry": "Ag", "relative_intensity": null, "raman_active": true, "kinetic_energy": "O 64%, P 17%", "motion": "bends P₄O₈N₄H₄ groups"}, {"frequency_cm-1": 223, "symmetry": "Au", "relative_intensity": 4, "raman_active": false, "kinetic_energy": "O 82%", "motion": "shifts H₂O groups"}, {"frequency_cm-1": 227, "symmetry": "Ag", "relative_intensity": null, "raman_active": true, "kinetic_energy": "O 85%", "motion": "shifts H₂O groups"}, {"frequency_cm-1": 233, "symmetry": "Au", "relative_intensity": 0, "raman_active": false, "kinetic_energy": "O 64%, N 25%"}, {"frequency_cm-1": 246, "symmetry": "Ag", "relative_intensity": null, "raman_active": true, "kinetic_energy": "O 64%, P 19%", "motion": "bends P₄O₈N₄H₄ groups"}, {"frequency_cm-1": 253, "symmetry": "Au", "relative_intensity": 2, "raman_active": false, "kinetic_energy": "O 84%", "motion": "shifts H₂O groups"}, {"frequency_cm-1": 259, "symmetry": "Ag", "relative_intensity": null, "raman_active": true, "kinetic_energy": "O 83%", "motion": "shifts H₂O groups"}, {"frequency_cm-1": 262, "symmetry": "Au", "relative_intensity": 1, "raman_active": false, "kinetic_energy": "O 82%", "motion": "bends P₄O₈N₄H₄ groups"}, {"frequency_cm-1": 291, "symmetry": "Au", "relative_intensity": 0, "raman_active": false, "kinetic_energy": "O 52%, N 24%", "motion": "bends P₄O₈N₄H₄ groups"}, {"frequency_cm-1": 309, "symmetry": "Ag", "relative_intensity": null, "raman_active": true, "kinetic_energy": "O 72%", "motion": "bends P₄O₈N₄H₄ groups"}, {"frequency_cm-1": 322, "symmetry": "Au", "relative_intensity": 2, "raman_active": false, "kinetic_energy": "O 61%, Li 17%", "motion": "bends P₄O₈N₄H₄ groups"}, {"frequency_cm-1": 324, "symmetry": "Ag", "relative_intensity": null, "raman_active": true, "kinetic_energy": "O 71%", "motion": "bends P₄O₈N₄H₄ groups"}, {"frequency_cm-1": 328, "symmetry": "Au", "relative_intensity": 1, "raman_active": false, "kinetic_energy": "O 80%", "motion": "bends P₄O₈N₄H₄ groups"}, {"frequency_cm-1": 341, "symmetry": "Ag", "relative_intensity": null, "raman_active": true, "kinetic_energy": "O 45%, P 22%, Li 18%", "motion": "bends P₄O₈N₄H₄ groups"}, {"frequency_cm-1": 349, "symmetry": "Ag", "relative_intensity": null, "raman_active": true, "kinetic_energy": "O 62%, P 19%", "motion": "bends P₄O₈N₄H₄ groups"}, {"frequency_cm-1": 365, "symmetry": "Au", "relative_intensity": 7, "raman_active": false, "kinetic_energy": "Li 43%, N 27%, O 20%"}, {"frequency_cm-1": 372, "symmetry": "Au", "relative_intensity": 2, "raman_active": false, "kinetic_energy": "O 74%", "motion": "bends P₄O₈N₄H₄ groups"}, {"frequency_cm-1": 382, "symmetry": "Ag", "relative_intensity": null, "raman_active": true, "kinetic_energy": "Li 56%, O 20%"}, {"frequency_cm-1": 401, "symmetry": "Au", "relative_intensity": 10, "raman_active": false, "kinetic_energy": "Li 69%, O 15%"}, {"frequency_cm-1": 410, "symmetry": "Ag", "relative_intensity": null, "raman_active": true, "kinetic_energy": "Li 34%, N 30%, O 29%", "motion": "bends P₄O₈N₄H₄ groups"}, {"frequency_cm-1": 438, "symmetry": "Au", "relative_intensity": 0, "raman_active": false, "kinetic_energy": "Li 47%, O 25%, P 23%"}, {"frequency_cm-1": 442, "symmetry": "Ag", "relative_intensity": null, "raman_active": true, "kinetic_energy": "Li 58%, O 30%"}, {"frequency_cm-1": 454, "symmetry": "Au", "relative_intensity": 24, "raman_active": false, "kinetic_energy": "Li 46%, O 29%"}, {"frequency_cm-1": 469, "symmetry": "Ag", "relative_intensity": null, "raman_active": true, "kinetic_energy": "Li 54%, O 23%"}, {"frequency_cm-1": 472, "symmetry": "Ag", "relative_intensity": null, "raman_active": true, "kinetic_energy": "Li 62%, O 27%"}, {"frequency_cm-1": 480, "symmetry": "Ag", "relative_intensity": null, "raman_active": true, "kinetic_energy": "Li 42%, O 35%"}, {"frequency_cm-1": 485, "symmetry": "Au", "relative_intensity": 3, "raman_active": false, "kinetic_energy": "Li 48%, O 23%"}, {"frequency_cm-1": 488, "symmetry": "Ag", "relative_intensity": null, "raman_active": true, "kinetic_energy": "O 37%, Li 26%, P 24%", "motion": "bends P₄O₈N₄H₄ groups"}, {"frequency_cm-1": 489, "symmetry": "Au", "relative_intensity": 24, "raman_active": false, "kinetic_energy": "Li 74%, O 22%"}, {"frequency_cm-1": 495, "symmetry": "Au", "relative_intensity": 18, "raman_active": false, "kinetic_energy": "Li 64%, O 27%"}, {"frequency_cm-1": 517, "symmetry": "Au", "relative_intensity": 3, "raman_active": false, "kinetic_energy": "H 64%", "motion": "bends P₄O₈N₄H₄ groups"}, {"frequency_cm-1": 518, "symmetry": "Ag", "relative_intensity": null, "raman_active": true, "kinetic_energy": "H 63%, Li 17%", "motion": "bends P₄O₈N₄H₄ groups"}, {"frequency_cm-1": 527, "symmetry": "Ag", "relative_intensity": null, "raman_active": true, "kinetic_energy": "Li 40%, O 21%, H 18%"}, {"frequency_cm-1": 527, "symmetry": "Au", "relative_intensity": 6, "raman_active": false, "kinetic_energy": "Li 33%, O 24%, P 18%", "motion": "bends P₄O₈N₄H₄ groups"}, {"frequency_cm-1": 548, "symmetry": "Ag", "relative_intensity": null, "raman_active": true, "kinetic_energy": "Li 51%, O 24%"}, {"frequency_cm-1": 557, "symmetry": "Au", "relative_intensity": 15, "raman_active": false, "kinetic_energy": "P 26%, O 26%, N 17%", "motion": "bends P₄O₈N₄H₄ groups"}, {"frequency_cm-1": 570, "symmetry": "Au", "relative_intensity": 7, "raman_active": false, "kinetic_energy": "H 86%", "motion": "turns H₂O groups"}, {"frequency_cm-1": 573, "symmetry": "Ag", "relative_intensity": null, "raman_active": true, "kinetic_energy": "H 72%", "motion": "turns H₂O groups"}, {"frequency_cm-1": 575, "symmetry": "Au", "relative_intensity": 14, "raman_active": false, "kinetic_energy": "O 35%, P 34%, N 18%", "motion": "bends P₄O₈N₄H₄ groups"}, {"frequency_cm-1": 598, "symmetry": "Au", "relative_intensity": 17, "raman_active": false, "kinetic_energy": "O 30%, N 27%, P 21%", "motion": "bends P₄O₈N₄H₄ groups"}, {"frequency_cm-1": 601, "symmetry": "Ag", "relative_intensity": null, "raman_active": true, "kinetic_energy": "H 25%, O 25%, P 20%", "motion": "bends P₄O₈N₄H₄ groups"}, {"frequency_cm-1": 613, "symmetry": "Ag", "relative_intensity": null, "raman_active": true, "kinetic_energy": "P 29%, O 28%, Li 18%", "motion": "bends P₄O₈N₄H₄ groups"}, {"frequency_cm-1": 646, "symmetry": "Au", "relative_intensity": 13, "raman_active": false, "kinetic_energy": "H 87%", "motion": "bends P₄O₈N₄H₄ groups"}, {"frequency_cm-1": 658, "symmetry": "Ag", "relative_intensity": null, "raman_active": true, "kinetic_energy": "H 76%"}, {"frequency_cm-1": 661, "symmetry": "Au", "relative_intensity": 16, "raman_active": false, "kinetic_energy": "H 91%", "motion": "turns H₂O groups"}, {"frequency_cm-1": 686, "symmetry": "Ag", "relative_intensity": null, "raman_active": true, "kinetic_energy": "H 81%"}, {"frequency_cm-1": 706, "symmetry": "Au", "relative_intensity": 20, "raman_active": false, "kinetic_energy": "H 77%", "motion": "turns H₂O groups"}, {"frequency_cm-1": 707, "symmetry": "Ag", "relative_intensity": null, "raman_active": true, "kinetic_energy": "H 83%", "motion": "turns H₂O groups"}, {"frequency_cm-1": 745, "symmetry": "Au", "relative_intensity": 7, "raman_active": false, "kinetic_energy": "N 42%, P 31%", "motion": "stretches P–N"}, {"frequency_cm-1": 764, "symmetry": "Ag", "relative_intensity": null, "raman_active": true, "kinetic_energy": "N 54%, H 21%", "motion": "stretches P–N symmetrically"}, {"frequency_cm-1": 793, "symmetry": "Au", "relative_intensity": 35, "raman_active": false, "kinetic_energy": "H 80%", "motion": "turns H₂O groups"}, {"frequency_cm-1": 806, "symmetry": "Ag", "relative_intensity": null, "raman_active": true, "kinetic_energy": "H 87%", "motion": "turns H₂O groups"}, {"frequency_cm-1": 820, "symmetry": "Au", "relative_intensity": 13, "raman_active": false, "kinetic_energy": "H 91%", "motion": "turns H₂O groups"}, {"frequency_cm-1": 830, "symmetry": "Au", "relative_intensity": 6, "raman_active": false, "kinetic_energy": "N 46%, P 23%, O 19%", "motion": "stretches P–N"}, {"frequency_cm-1": 835, "symmetry": "Ag", "relative_intensity": null, "raman_active": true, "kinetic_energy": "H 60%, P 19%", "motion": "turns H₂O groups"}, {"frequency_cm-1": 861, "symmetry": "Ag", "relative_intensity": null, "raman_active": true, "kinetic_energy": "H 44%, P 30%, N 21%"}, {"frequency_cm-1": 867, "symmetry": "Au", "relative_intensity": 3, "raman_active": false, "kinetic_energy": "H 91%", "motion": "turns H₂O groups"}, {"frequency_cm-1": 871, "symmetry": "Ag", "relative_intensity": null, "raman_active": true, "kinetic_energy": "H 89%", "motion": "turns H₂O groups"}, {"frequency_cm-1": 913, "symmetry": "Ag", "relative_intensity": null, "raman_active": true, "kinetic_energy": "N 62%, H 20%, P 16%", "motion": "stretches P–N antisymmetrically"}, {"frequency_cm-1": 964, "symmetry": "Au", "relative_intensity": 40, "raman_active": false, "kinetic_energy": "N 50%, H 24%, P 23%", "motion": "stretches P–N"}, {"frequency_cm-1": 993, "symmetry": "Ag", "relative_intensity": null, "raman_active": true, "kinetic_energy": "N 62%, H 19%", "motion": "stretches P–N"}, {"frequency_cm-1": 993, "symmetry": "Au", "relative_intensity": 38, "raman_active": false, "kinetic_energy": "N 53%, P 22%, H 20%", "motion": "stretches P–N"}, {"frequency_cm-1": 1058, "symmetry": "Ag", "relative_intensity": null, "raman_active": true, "kinetic_energy": "O 64%, P 28%", "motion": "stretches P–O symmetrically"}, {"frequency_cm-1": 1062, "symmetry": "Au", "relative_intensity": 14, "raman_active": false, "kinetic_energy": "O 67%, P 24%", "motion": "stretches P–O symmetrically"}, {"frequency_cm-1": 1081, "symmetry": "Au", "relative_intensity": 21, "raman_active": false, "kinetic_energy": "O 70%, P 25%", "motion": "stretches P–O symmetrically"}, {"frequency_cm-1": 1110, "symmetry": "Ag", "relative_intensity": null, "raman_active": true, "kinetic_energy": "O 66%, P 31%", "motion": "stretches P–O symmetrically"}, {"frequency_cm-1": 1175, "symmetry": "Au", "relative_intensity": 33, "raman_active": false, "kinetic_energy": "O 56%, P 40%", "motion": "stretches P–O antisymmetrically"}, {"frequency_cm-1": 1191, "symmetry": "Ag", "relative_intensity": null, "raman_active": true, "kinetic_energy": "O 57%, P 39%", "motion": "stretches P–O antisymmetrically"}, {"frequency_cm-1": 1200, "symmetry": "Au", "relative_intensity": 65, "raman_active": false, "kinetic_energy": "O 54%, P 45%", "motion": "stretches P–O antisymmetrically"}, {"frequency_cm-1": 1208, "symmetry": "Ag", "relative_intensity": null, "raman_active": true, "kinetic_energy": "O 57%, P 40%", "motion": "stretches P–O antisymmetrically"}, {"frequency_cm-1": 1312, "symmetry": "Ag", "relative_intensity": null, "raman_active": true, "kinetic_energy": "H 74%, N 21%", "motion": "bends P₄O₈N₄H₄ groups"}, {"frequency_cm-1": 1322, "symmetry": "Au", "relative_intensity": 23, "raman_active": false, "kinetic_energy": "H 73%, N 23%", "motion": "bends P₄O₈N₄H₄ groups"}, {"frequency_cm-1": 1378, "symmetry": "Au", "relative_intensity": 15, "raman_active": false, "kinetic_energy": "H 78%, N 18%", "motion": "bends P₄O₈N₄H₄ groups"}, {"frequency_cm-1": 1390, "symmetry": "Ag", "relative_intensity": null, "raman_active": true, "kinetic_energy": "H 75%, N 18%", "motion": "bends P₄O₈N₄H₄ groups"}, {"frequency_cm-1": 1650, "symmetry": "Au", "relative_intensity": 3, "raman_active": false, "kinetic_energy": "H 94%", "motion": "bends H₂O groups"}, {"frequency_cm-1": 1661, "symmetry": "Ag", "relative_intensity": null, "raman_active": true, "kinetic_energy": "H 94%", "motion": "bends H₂O groups"}, {"frequency_cm-1": 1685, "symmetry": "Au", "relative_intensity": 8, "raman_active": false, "kinetic_energy": "H 94%", "motion": "bends H₂O groups"}, {"frequency_cm-1": 1687, "symmetry": "Ag", "relative_intensity": null, "raman_active": true, "kinetic_energy": "H 94%", "motion": "bends H₂O groups"}, {"frequency_cm-1": 3337, "symmetry": "Au", "relative_intensity": 72, "raman_active": false, "kinetic_energy": "H 94%", "motion": "stretches O–H"}, {"frequency_cm-1": 3338, "symmetry": "Ag", "relative_intensity": null, "raman_active": true, "kinetic_energy": "H 94%", "motion": "stretches O–H"}, {"frequency_cm-1": 3370, "symmetry": "Ag", "relative_intensity": null, "raman_active": true, "kinetic_energy": "H 94%", "motion": "stretches N–H"}, {"frequency_cm-1": 3371, "symmetry": "Au", "relative_intensity": 98, "raman_active": false, "kinetic_energy": "H 94%", "motion": "stretches N–H"}, {"frequency_cm-1": 3427, "symmetry": "Ag", "relative_intensity": null, "raman_active": true, "kinetic_energy": "H 94%", "motion": "stretches O–H"}, {"frequency_cm-1": 3428, "symmetry": "Au", "relative_intensity": 100, "raman_active": false, "kinetic_energy": "H 94%", "motion": "stretches O–H"}, {"frequency_cm-1": 3454, "symmetry": "Ag", "relative_intensity": null, "raman_active": true, "kinetic_energy": "H 93%", "motion": "stretches N–H"}, {"frequency_cm-1": 3455, "symmetry": "Au", "relative_intensity": 15, "raman_active": false, "kinetic_energy": "H 93%", "motion": "stretches N–H"}, {"frequency_cm-1": 3501, "symmetry": "Au", "relative_intensity": 83, "raman_active": false, "kinetic_energy": "H 93%", "motion": "stretches O–H antisymmetrically"}, {"frequency_cm-1": 3502, "symmetry": "Ag", "relative_intensity": null, "raman_active": true, "kinetic_energy": "H 93%", "motion": "stretches O–H antisymmetrically"}, {"frequency_cm-1": 3545, "symmetry": "Ag", "relative_intensity": null, "raman_active": true, "kinetic_energy": "H 94%", "motion": "stretches O–H"}, {"frequency_cm-1": 3545, "symmetry": "Au", "relative_intensity": 45, "raman_active": false, "kinetic_energy": "H 94%", "motion": "stretches O–H"}]}, "structure": {"cell": {"a": 4.86, "b": 8.482, "c": 8.788, "alpha": 101.76, "beta": 102.57, "gamma": 94.29}, "sites": [["Li", "2i", 0.1332, 0.1385, 0.501], ["Li", "2i", 0.1904, 0.4307, 0.0739], ["P", "2i", 0.3957, 0.7732, 0.0052], ["P", "2i", 0.4771, 0.9254, 0.7275], ["O", "2i", 0.1357, 0.334, 0.6641], ["O", "2i", 0.2108, 0.6174, 0.9874], ["O", "2i", 0.2469, 0.9707, 0.6056], ["O", "2i", 0.2886, 0.2317, 0.9572], ["O", "2i", 0.3334, 0.4894, 0.3058], ["O", "2i", 0.3161, 0.1795, 0.3363], ["N", "2i", 0.2979, 0.8329, 0.8335], ["N", "2i", 0.3188, 0.9112, 0.1499], ["H", "2i", 0.0268, 0.6047, 0.3354], ["H", "2i", 0.0832, 0.8253, 0.7908], ["H", "2i", 0.1076, 0.9045, 0.1467], ["H", "2i", 0.1773, 0.3035, 0.7676], ["H", "2i", 0.351, 0.384, 0.3354], ["H", "2i", 0.4744, 0.4531, 0.6682]], "relaxed_in": "r²SCAN", "starting_structure": "a calculated one from the Materials Project"}, "ground_state": {"method": "r²SCAN", "program": "dft", "energy_above_hull_meV_per_atom": 64, "magnetic_order": "none"}, "notes_on_the_results": {"notes": ["The second strongest line, at 3371 cm⁻¹, is 98% as strong as the strongest, so a small error could make them change places.", "The Born charges, as means over directions and each element's atoms, are 1.07 for Li, 3.15 for P, −1.40 for O, −1.60 for N and 0.52 for H. A line's dipole needn't follow from the mean Born charges, since their principal values run from −2.46 to −0.88 for O, from −2.39 to −1.00 for N and from 0.14 to 1.26 for H."]}, "run_times": {"this_property": ["r²SCAN DFPT Γ-point phonons, permittivity and Born charges with their ground state (36 atoms, 36 k-points, further k-points of its own for the field's response): 55 s on 16 vCPUs (AMD EPYC)."]}}